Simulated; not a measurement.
{"property": "XPS core-level shifts at a defect", "host": "rutile GeO₂", "formula": "GeO2", "space_group": "P4_2/mnm", "defect": "Pd on a site of Ge", "symbol": "Pd_Ge(0)", "charge": 0, "series": ["Core-level shifts of the host's atoms around a guest on a site of Ge in rutile GeO₂"], "method": "Every value is calculated by DFT, and not measured, in the plane-wave PAW program VASP 6.6.1. The cell has 144 sites, on a lattice from r²SCAN in our DFT code, with one mean-value k-point, a cutoff of 410 eV, a finer grid for the density than usual and the PAW files Ge_d_GW, O and Pd. The start is the lowest state of this charge in an earlier search of many sites, shapes and spins, in r²SCAN and HSE06. Its relaxation is in the meta-GGA r²SCAN, as a closed shell. That state's bonds, charges and core levels are used to choose at most three atoms, within 5.5 Å of the defect. On that structure, r²SCAN, the screened hybrid HSE06 and the GGA PBEsol give each one's binding energy as the difference of two total energies (ΔSCF), without and with a whole core hole. Its electron leaves the cell, the valence electrons relax, and the atoms and the other core electrons are held. The hole has no spin, and there is no spin–orbit coupling. Such an energy holds a constant of the PAW file, so only its shift is given, from a reference in the same supercell. Our own code aligns each cell with the perfect one by its far atoms' core levels, and takes out the potential of a charged defect's images, as Kumagai and Oba's point charges (Phys. Rev. B 89, 195205) in the crystal's calculated static permittivity. Bader charges are from critic2, with the smooth valence density summed in the whole density's basins, so they can differ from all-electron ones. The warm-ups start from neutral atoms' density, which in a charged cell draws a harmless warning from VASP's mixer (BRMIX).", "definitions": "A positive shift is to a higher binding energy. It's that between two peaks of one sample, with one Fermi level, in the limit of few defects. A defect that moves the Fermi level also moves all the peaks together, which isn't counted. A charged defect's own potential is counted, with no screening by free carriers or by a nearby defect of the other sign. The initial-state part is from the Kohn–Sham core level in the ground state, and the screening part is the rest, which is negative where the electrons screen the hole better than at the reference. The final state is the one that an SCF with a closed shell reached, and there are no satellites, widths or intensities. Few atoms lie beside a dilute defect, so a shift doesn't show that its peak could be seen. A small v is a vacancy.", "lab_check": "This method missed its lab check, whose mark was a mean miss of 25%. On 36 shifts of a host's atom with one or two known bonds changed, r²SCAN's mean miss was 0.63 eV, or 56% of the measured shifts' mean size (59% in HSE06 and 52% in PBEsol). Of the 34 that were measured at 0.3 eV or more, it gave 33 the right sign and 1 almost no shift, but it gave the smaller shift of Si–H in silicon the wrong sign. All are lines of O, C, Si, Ge or As, so no metal's line was checked, and none was measured at a lone defect in a bulk crystal. They are of the same bond at a surface, at an interface or in a film, where its strain, screening and charge differ. Our shift was too large in 13 of the 14 where our defect was charged (mostly O–H), and too small in 15 of the 22 where it was neutral. On 6 shifts between two forms of a guest, mostly in heavily doped or implanted samples, r²SCAN's mean miss was 2.55 eV (89%), with every sign right. Most of that miss is from two shifts in SiO₂ between forms of opposite charge, which it made about 2.5 times too large.", "known_error": "In our tests in r²SCAN, a cell about twice as large moved 35 shifts at 16 charged defects by a mean 0.02 eV (1.5% of their mean size) and at most 0.08, and 12 shifts at 6 neutral ones by a mean 0.04 eV (6%) and at most 0.15, at a deep defect in silicon. A cutoff of 600 eV with harder PAW files for the light elements moved 20 shifts by a mean 0.01 eV (0.7%). Like atoms' core levels in the perfect cells differ by up to 0.04 eV, and mostly by under 0.01, so a shift of under 0.1 eV means little. Searching 47 defects again, with three times the random moves, found a state that was over 0.1 eV lower at 5 of their 154 stable charges (3%), all in oxides.", "notes": ["Pd's own line isn't given, as this defect is the reference for Pd's other forms in this crystal."], "lines": [{"line": "O 1s", "atom": "O4", "which": "the O whose bonds the defect changes most, or one of several such, which is on or near a site of its own, 2.0 Å from the nearest part of the defect", "neighbours_in_r²SCAN": "2 Ge at 1.86 to 1.89 Å and 1 Pd at 1.96 Å", "Bader_charge_in_r²SCAN_e": -1.12, "against": "the line of O in the perfect crystal", "shift_eV": {"r²SCAN": -0.2, "HSE06": -0.16, "PBEsol": -0.15}, "agreement_between_methods": "The three methods agree on the sign. They span 0.05 eV, or 29% of their mean size.", "parts_in_r²SCAN_eV": {"initial_state": 0.19, "screening": -0.39}, "alignment_and_images_included_in_r²SCAN_eV": 0.05, "reference_sites_in_r²SCAN": [{"neighbours": "3 Ge at 1.88 to 1.91 Å", "Bader_charge_e": -1.29}]}, {"line": "Ge 2p", "atom": "Ge8", "which": "of the Ge at and around the defect, the one with the largest initial-state shift, which is on or near a site of its own, 2.9 Å from the nearest part of the defect", "neighbours_in_r²SCAN": "6 O at 1.86 to 1.92 Å", "Bader_charge_in_r²SCAN_e": 2.59, "against": "the line of Ge in the perfect crystal", "shift_eV": {"r²SCAN": -0.16, "HSE06": -0.15, "PBEsol": -0.16}, "agreement_between_methods": "The three methods agree on the sign. They span 0.01 eV, or 6% of their mean size.", "parts_in_r²SCAN_eV": {"initial_state": -0.13, "screening": -0.03}, "alignment_and_images_included_in_r²SCAN_eV": 0.05, "reference_sites_in_r²SCAN": [{"neighbours": "6 O at 1.88 to 1.91 Å", "Bader_charge_e": 2.58}]}], "structure_in_r²SCAN": {"shape": "One Pd lies on a 6-fold site of Ge, with 6 O at 1.96 Å.", "largest_force_eV_per_Å": 0.02, "triplet_above_the_closed_shell_at_this_structure_and_k_point_eV": 2.1, "nearest_and_most_shifted_atoms": {"columns": "atom, x, y and z (Å from the defect's middle), Bader charge (e), and initial-state shift (eV; Ge 2p and O 1s) from its own site in the perfect crystal, or for one of the defect's own atoms from its reference", "rows": ["Pd1 0.000 0.000 0.000 +1.54 –", "O2 1.383 -1.383 -0.001 -1.13 +0.29", "O3 -1.383 1.383 0.000 -1.13 +0.29", "O4 -0.876 -0.876 1.520 -1.12 +0.19", "O5 0.876 0.876 1.520 -1.13 +0.19", "O6 -0.876 -0.875 -1.521 -1.13 +0.19", "O7 0.876 0.876 -1.521 -1.13 +0.19", "Ge8 0.000 0.000 2.907 +2.59 -0.13", "Ge9 0.000 0.000 -2.908 +2.59 -0.13", "O10 3.051 1.342 -0.001 -1.29 +0.02", "O11 -3.051 -1.342 -0.001 -1.29 +0.02", "O12 -1.342 -3.051 -0.001 -1.29 +0.02", "O13 1.342 3.051 -0.001 -1.29 +0.02", "Ge14 2.213 2.213 1.439 +2.58 -0.02", "Ge15 -2.213 -2.212 1.439 +2.58 -0.02", "Ge16 2.213 2.213 -1.440 +2.58 -0.02"]}, "primitive_cell_Å": ["0.0000 0.0000 2.8701", "4.4116 0.0000 0.0000", "0.0000 4.4116 0.0000"], "supercell_matrix": [[3, 0, 2], [-3, 2, 0], [-3, 0, 2]], "nearest_image_Å": 12.3}, "run_times": ["r²SCAN relaxation in VASP, with core levels and a triplet's single point (144 atoms): 772 s on 16 vCPUs (Intel Xeon).", "r²SCAN relaxation of the perfect cell in VASP, with core levels (144 atoms): 446 s on 16 vCPUs (AMD EPYC).", "r²SCAN single point in VASP, and its Bader charges in critic2, 2 runs (144 atoms): 456 to 471 s each on 16 vCPUs (AMD EPYC).", "r²SCAN single points without a core hole and with each, in VASP, from a semilocal warm-up, 3 runs (144 atoms): 334 to 1,383 s each on 16 vCPUs (Intel Xeon).", "HSE06 single point without a core hole, in VASP, from a semilocal warm-up, 2 runs (144 atoms): 1,270 to 1,291 s each on 16 vCPUs (AMD EPYC).", "HSE06 single point with a core hole, in VASP, from a semilocal warm-up, 4 runs (144 atoms): 765 to 1,626 s each on 16 vCPUs (Intel Xeon).", "PBEsol single points without a core hole and with each, in VASP, from a semilocal warm-up, 3 runs (144 atoms): 226 to 380 s each on 16 vCPUs (AMD EPYC, Intel Xeon).", "PBEsol single point without a core hole, in VASP, from a semilocal warm-up (144 atoms): 263 s on 16 vCPUs (AMD EPYC)."]}